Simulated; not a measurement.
{"film": "amorphous Ga–Zn oxide (Ga:Zn = 2:1)", "defect": "a proton", "series": "Protons in whole cells of amorphous In–Ga–Zn oxides, from film to film", "method": "Plane-wave PAW DFT in our DFT code, at the one k-point (¼, ¼, ¼) and at the film's own fixed lattice. r²SCAN found the structures, with the middle of a smooth cutoff at 330 eV in the searches and then at 540 eV. HSE06, DD-PBE0 and HISS are single points at those structures, at 510 eV. DD-PBE0 has 1/ε∞ = 0.313 of exact exchange, by the film's calculated ε∞, and HISS is a double range-separated hybrid. An even number of electrons was relaxed without spin, and then tested for a lower magnetic state in r²SCAN, but not in the hybrids. \"HSE06, relaxed\" has each structure converged again in HSE06. The search alone was at the k-point (½, ½, ½). A site is named by the metals about its O in the perfect film. The proton was relaxed from three starts on every O, and from more on the lower ones, with no anneal of the film. The hydride was relaxed in holes throughout the cell, and again about the lowest. A minimum or a hop wasn't kept if its atoms that move over 0.5 Å are 20 or more, and form a chain across the cell, and so join their own images. A glass can relax for good when it's disturbed. So at low or limiting minima the defect was undone and the film relaxed, and any gain of over 0.05 eV was added back there, and at each minimum that is nearer to that film than to the first. That test can miss a gain, so a low site may still owe some of its depth to one. It can also find a gain that a form hadn't taken, which puts that form too high. At −1, H was also searched throughout the cell as a hydroxyl beside two electrons that metals trap, mostly by drawing two metals together as the O between them made way. That search was at (¼, ¼, ¼), and passed over any form whose undoing left the glass itself lower. Each such form has its own correction for images. It had no hops, so how fast it arises is unknown. The table's energies are r²SCAN single points at 540 eV on the search's structures. An O's lowest minimum may also be one that the search for hops came upon, and the low sites were searched hardest. The cell's lowest were relaxed again at 540 eV. A linear fit of ours, of the hybrids' energies to interatomic distances, then picked any further minima of charge +1 that a hybrid might put under the lowest, and up to three of those were converged too. One was passed over if it lay in another relaxed film, or if its own or a neighbour's undoing showed a gain in r²SCAN, or by that fit one of over half its depth in a hybrid. No value is the fit's. A formation energy has the Fermi level at the same method's conduction edge, with the atoms at rest, counts O from ½O₂ and H from ½H₂, and has Kumagai and Oba's correction for a charge's images, as the mean over the cell's converged structures at that charge. The level is the Fermi level at which the lowest forms that were found at the two charges tie, wherever they lie in the cell. It's counted from that edge, so one in the gap is negative. Lengths, charges and harmonic wavenumbers are r²SCAN's. In, Ga and Zn count as bonded to O within 2.65, 2.35 and 2.5 Å, and to H within 2.45, 2.2 and 2.25. A bond to O is broken or made if it passes that by 0.15 Å on both sides.", "film's_making": "The film is modelled by 8 cubic, periodic and stoichiometric cells of 168 atoms, with no surface and no hydrogen of their own. A learned potential cooled each from a melt, at 10 K/ps from 1,900 to 700 K, at no pressure. r²SCAN relaxed the cells to zero pressure, though a cube keeps a shear stress of about 1 GPa, and aged them: it put a vacancy (neutral, and +2) or a proton at each O, or a hydride beside each metal atom, relaxed, undid that and relaxed again, and kept any form that was over 0.04 eV lower with no O–O or metal–metal bond. A wider search can still find lower ones. A sputtered or ALD film isn't made so, and its structure may differ.", "known_errors": "In six cells of different compositions, r²SCAN's search for the proton went on with more starts at every O and about 70% more hops, which lowered the lowest site in one, by 0.06 eV. An anneal by a learned potential, of 32 ps at up to 900 K, then led to a deeper site in two, by 0.12 and 0.18 eV (9 and 15% of the long-range barrier), or in all six, by up to 0.5, if changes that span the cell count. None of those cells was of lowered density. Some of a site's depth in a hybrid may be a gain of the film's that r²SCAN lacks. The remaining tests were of defects at single sites in such films. Forms in five compositions were relaxed again in cells eight times as large, in r²SCAN at the lower cutoff and with no new search. Some bare vacancies then gave their electrons to the band, and fell by 0.4 to 1.5 eV (30% of r²SCAN's gap or more), so the small cell can hold forms that a film wouldn't. They were all three neutral ones whose filled level lay within 0.3 eV of the conduction edge, three of 13 from there to 0.7, and seven of nine at +1 within 0.6, but none of 13 deeper forms. With electrons kept at the defect, 39 levels moved by 0.05 eV (root mean square; 4% of that gap), and 81 formation energies by 0.06, but 20 others, in which more than five atoms move over 0.5 Å, by 0.18 (15%). At the same structures, 16 r²SCAN levels differed in VASP by 0.04 eV, and 40 formation energies by 0.07 (root mean squares; 3 and 5% of the gap). From each method's conduction edge, 29 levels lay on average 0.57 eV higher in r²SCAN than in the RPA with G₀W₀'s edge, and 0.40 higher in HSE06 (19 and 14% of G₀W₀'s gap). DD-PBE0's and HISS's differed from the RPA's by 2 and 5% of it (root mean squares), though their gaps are 17% wider. Those tests were made before the hydroxyl was searched at −1. With about twice the starts its energy stayed within 0.05 eV at 17 of 24 sites, fell at six, by up to 0.3 eV (about 25% of r²SCAN's gap), and rose at one, by 0.4. A site then also starts from the whole cell's other minima, which lowered about one in eight, by a median of 0.3 eV and up to 1.2. Others may be missed by as much. In cells eight times as large, 20 forms with two electrons trapped beside one H were relaxed again too. Five of the nine whose filled level lay over r²SCAN's conduction edge or within 0.3 eV of it gave them to the band, but none of 11 deeper ones. With their electrons kept, their levels moved by 0.05 eV (root mean square; 3% of r²SCAN's gap). With the hydroxyl, 13 r²SCAN levels differed in VASP by 0.02 eV (2% of the gap), and 11 lay on average 0.57 eV over the RPA's, HSE06's 0.36 over, DD-PBE0's 0.04 under and HISS's 0.06 over (19, 12, 1 and 2% of G₀W₀'s gap). The correction for images puts its whole charge at the H, which by a model of two point charges lowers its level by about 0.02 eV.", "lab_check": "We found no measured thermodynamic level or formation energy of this defect in an amorphous film, so those and their trends with composition are unchecked. r²SCAN and HSE06 make H a shallow donor in crystalline ZnO, In₂O₃ and β-Ga₂O₃, as H or muonium is observed to be, while DD-PBE0 and HISS put its (+1/−1) level 0.3 eV under β-Ga₂O₃'s conduction edge. In dense amorphous InGaZnO₄ each method makes the lowest H⁺ stabler than the lowest H⁻ up to the conduction edge, in all eight cells, and in HSE06 no neutral atom was stable at any of 58 sites, as measured carriers and muons imply. A hydroxyl beside two trapped electrons, which was searched after that check, is stabler than the cell's lowest H⁺ at the edge in one of them in DD-PBE0 and HISS, and in none in r²SCAN or HSE06. With no bar set, H⁻'s filled level there (at the 50 or so sites where it stood out from the valence band) was on average 27% shallower in HSE06 than a measured state that grows with H but may be OH's, and 3 to 6% deeper in HISS and DD-PBE0. Five of hydrogen's harmonic wavenumbers in crystalline ZnO and In₂O₃ were 5.3% from measured ones in r²SCAN (root mean square, with the stretches' anharmonicity taken out), which just misses our bar of 5%. HSE06's gap of amorphous InGaZnO₄ is 21% under measured ones, and DD-PBE0's and HISS's are 8 to 9% over.", "cell": {"name": "cell 6", "atoms": "Ga48 Zn24 O96", "side_Å": 12.84, "film's_density_g/cm³": 5.08, "defects_per_cm³": "5e+20"}, "table_in_r²SCAN": {"columns": "the O and its metals; and at its lowest minimum, H's distances to that O and to the next in Å, the furthest move of an atom of the film in Å, and the energy. Energies are in eV, over the table's lowest.", "rows": ["72 GaZn3 1.033 1.50 0.8 0.53", "73 Ga2Zn 0.982 2.04 0.2 1.24", "74 GaZn2 1.064 1.44 0.4 0.56", "75 Ga3Zn 0.968 2.36 0.9 1.01", "76 Ga2Zn2 1.030 1.52 0.7 1.21", "77 Ga2Zn 0.981 2.31 0.3 0.96", "78 GaZn2 0.981 1.96 0.5 0.33", "79 Ga3 1.006 1.71 0.7 1.07", "80 Ga2Zn 0.969 2.13 0.6 1.08", "81 Ga2Zn 0.974 2.23 0.4 0.71", "82 Ga2Zn 0.973 1.97 0.4 1.16", "83 Ga2Zn 1.063 1.43 0.8 0.60", "84 Ga2Zn 1.003 1.66 0.9 0.68", "85 GaZn3 0.989 1.78 1.9 0.60", "86 Ga2Zn 0.968 2.41 0.3 0.76", "87 Ga3 1.033 1.53 0.9 0.41", "88 Ga3 0.976 2.15 0.5 0.44", "89 Ga3 0.970 2.25 0.4 0.70", "90 Ga2Zn2 1.008 1.57 1.1 0.38", "91 Ga2Zn 0.998 1.66 0.6 0.77", "92 Zn3 0.970 2.34 1.5 0.00", "93 Ga2Zn 0.985 1.93 0.4 1.16", "94 Ga2Zn 0.975 2.40 0.2 1.17", "95 Ga2Zn 0.971 2.24 1.3 0.15", "96 Ga2Zn 1.005 1.56 0.6 0.87", "97 Ga2Zn 0.971 2.15 0.3 0.58", "98 Ga3 0.975 2.16 0.2 1.05", "99 Ga3 0.978 2.15 0.6 0.45", "100 Ga2Zn 1.006 1.62 1.0 0.41", "101 Ga2Zn 0.978 1.98 0.7 0.47", "102 Ga3 0.996 1.98 0.2 1.43", "103 Ga3 0.966 2.66 1.0 1.00", "104 Ga3 0.986 1.95 0.5 1.65", "105 Ga3 0.991 1.80 1.0 0.72", "106 Ga3 0.986 1.81 1.1 0.50", "107 Ga2Zn2 0.988 1.99 1.7 0.99", "108 Ga2Zn 0.979 1.98 0.5 0.18", "109 Ga3 0.979 2.04 0.6 0.81", "110 Ga2Zn 0.970 2.43 0.3 0.89", "111 Ga3 0.971 2.38 0.4 0.72", "112 Ga3 1.032 1.48 0.8 0.82", "113 Ga2Zn 0.979 1.88 0.3 0.85", "114 Ga3Zn 0.986 1.70 0.8 1.06", "115 Ga2Zn2 0.974 1.93 0.9 0.42", "116 Ga2Zn2 0.977 2.18 0.8 0.73", "117 Ga3 0.996 1.66 0.9 0.94", "118 Ga3 0.981 2.16 0.3 1.54", "119 Ga3 0.971 2.23 0.8 1.23", "120 GaZn2 0.980 1.92 0.9 0.44", "121 GaZn2 0.974 2.15 0.2 0.50", "122 Ga2Zn 0.970 2.47 0.7 0.76", "123 Ga2Zn 1.058 1.39 1.1 0.38", "124 Ga2 1.001 1.66 0.3 0.40", "125 Ga2Zn 0.981 2.29 0.4 1.02", "126 Ga2Zn 1.001 1.63 0.6 0.84", "127 Ga2Zn 1.062 1.47 0.9 0.85", "128 Ga2Zn 1.008 1.72 0.6 1.47", "129 Ga2Zn 0.993 1.64 0.7 0.98", "130 Ga2 0.993 1.79 0.3 0.86", "131 GaZn2 1.008 1.66 0.9 0.58", "132 Ga2Zn 0.979 2.00 0.2 0.78", "133 Ga2Zn 0.970 2.29 0.4 0.54", "134 Ga3 1.019 1.54 0.5 0.90", "135 Ga2Zn 0.978 1.89 0.8 0.88", "136 Ga2Zn 0.974 2.77 0.3 1.01", "137 Ga2Zn 0.976 2.45 0.4 1.16", "138 Ga2Zn 0.983 1.91 0.4 0.59", "139 Ga3 0.993 1.98 1.0 1.12", "140 Ga2Zn 0.972 2.51 0.4 0.83", "141 GaZn2 1.024 1.64 2.0 0.95", "142 Ga3 0.980 1.86 0.4 0.83", "143 Ga2Zn 0.989 1.80 0.2 0.60", "144 Ga2Zn 1.007 1.69 0.8 0.80", "145 GaZn3 0.974 2.39 0.7 1.37", "146 Ga2Zn 0.984 1.73 0.9 0.55", "147 Ga3 0.983 2.13 1.6 1.16", "148 Ga3Zn 0.986 1.94 0.4 1.34", "149 Ga2Zn 1.015 1.64 0.8 1.00", "150 Ga2Zn 0.989 1.94 0.3 1.06", "151 GaZn3 1.015 1.63 1.3 1.06", "152 GaZn2 0.966 2.67 0.6 0.43", "153 Ga2Zn2 0.997 1.68 0.8 1.65", "154 GaZn2 1.003 1.67 0.8 0.29", "155 Ga2Zn 0.993 1.85 0.3 0.94", "156 Ga2Zn 1.029 1.55 0.7 0.75", "157 GaZn2 0.971 2.69 0.5 0.57", "158 Ga2Zn 1.024 1.56 0.7 1.28", "159 Ga2Zn 1.002 1.68 2.0 0.42", "160 Ga3 0.975 2.45 0.3 1.64", "161 Ga3 1.004 1.64 0.7 0.91", "162 Ga2Zn 1.046 1.45 1.6 0.38", "163 Ga2Zn 1.051 1.49 0.8 0.95", "164 Ga3 0.976 2.55 0.2 1.44", "165 Ga2Zn 0.988 1.74 0.3 1.00", "166 GaZn2 0.974 1.95 1.2 0.27", "167 GaZn3 0.977 2.54 0.8 1.10"], "mean_eV": 0.83, "standard_deviation_eV": 0.35, "mean_by_metals_eV": {"GaZn2": "0.49 at 10 sites", "Ga2Zn": "0.81 at 45 sites", "Ga2Zn2": "0.90 at 6 sites", "GaZn3": "0.93 at 5 sites", "Ga3": "0.98 at 24 sites", "Ga3Zn": "1.14 at 3 sites"}}, "cell's_gap_eV": {"r²SCAN": 2.04, "HSE06": 3.28, "DD-PBE0": 4.63, "HISS": 4.24, "HSE06, relaxed": 3.31}, "lowest_at_charge_+1": [{"site": "O 92 (Zn3)", "its_metals_in_the_perfect_film_(and_how_many_O_each_has)": "Zn at 1.83 Å (3 O), Zn at 1.87 Å (4 O), Zn at 1.89 Å (4 O)", "hydrogen_is": "a hydroxyl", "hydrogen": [{"nearest_O_Å": 0.97, "next_O_Å": 2.34, "between_those_O_Å": 3.22, "nearest_O's_metals": "Zn at 2.00 Å (4 O), Zn at 2.00 Å (4 O), Zn at 2.14 Å (5 O)", "Bader_charge_e": 0.59}], "H's_wavenumbers_cm⁻¹": [3675, 911, 784], "film's_change": {"furthest_move": "O by 1.50 Å", "move_over_0.5_Å": "3 O and 1 Ga", "bonds_broken": "2 Ga–O", "bonds_made": "1 Ga–O and 1 Zn–O"}, "atoms_within_3.5_Å_xyz": "H 0.00 0.00 0.00; O 0.55 -0.61 0.52; O -0.18 1.72 -1.58; Zn -0.69 -1.42 1.88; O -2.15 -1.11 0.57; Zn 2.09 0.39 1.30; Zn 1.40 -1.97 -0.89; Ga 0.05 0.38 -2.88; O 1.31 -0.88 -2.51; O 2.45 1.68 -0.01; O -0.47 -3.00 -1.23; Ga 1.56 2.58 -1.30; Ga -1.80 2.63 -1.12; Ga -2.10 -2.60 -0.50", "formation_energy_eV": {"r²SCAN": -0.49, "HSE06": -0.23, "DD-PBE0": 0.31, "HISS": 0.15, "HSE06, relaxed": -0.22}}, {"site": "O 92 (Zn3)", "its_metals_in_the_perfect_film_(and_how_many_O_each_has)": "Zn at 1.83 Å (3 O), Zn at 1.87 Å (4 O), Zn at 1.89 Å (4 O)", "hydrogen_is": "a hydroxyl", "hydrogen": [{"nearest_O_Å": 0.97, "next_O_Å": 2.34, "between_those_O_Å": 2.69, "nearest_O's_metals": "Zn at 1.98 Å (4 O), Zn at 2.01 Å (4 O), Zn at 2.03 Å (5 O)", "Bader_charge_e": 0.6}], "H's_wavenumbers_cm⁻¹": [3675, 897, 760], "film's_change": {"furthest_move": "O by 0.57 Å", "move_over_0.5_Å": "1 O", "bonds_made": "1 Zn–O"}, "atoms_within_3.5_Å_xyz": "H 0.00 0.00 0.00; O 0.61 -0.57 0.50; O -2.06 -0.94 0.57; Zn -0.62 -1.28 1.92; Zn 2.16 0.53 1.01; O -0.12 1.92 -1.54; Zn 1.40 -1.87 -0.83; O 1.33 -0.72 -2.40; Ga 0.10 0.56 -2.83; O -0.47 -2.87 -1.28; Ga -2.05 -2.44 -0.49; O 2.57 1.98 -0.08; O -1.47 -0.37 -3.04; Ga -1.76 2.81 -1.10", "formation_energy_eV": {"r²SCAN": -0.37, "HSE06": -0.09, "DD-PBE0": 0.45, "HISS": 0.27, "HSE06, relaxed": -0.08}}], "lowest_H⁻_at_charge_−1,_from_161_starts": [{"hydrogen_is": "H on metal", "hydrogen": [{"nearest_O_Å": 2.413, "its_metals": "Zn at 1.75 Å (4 O), Zn at 1.77 Å (4 O), Ga at 2.03 Å (4 O)", "Bader_charge_e": -0.51}], "H's_wavenumbers_cm⁻¹": [1397, 1198, 633], "film's_change": {"furthest_move": "Zn by 0.47 Å"}, "atoms_within_3.5_Å_xyz": "H 0.00 0.00 0.00; Zn -0.65 -1.61 0.21; Zn -1.12 0.71 -1.18; Ga 1.30 1.43 0.62; O -0.08 2.40 -0.28; O 1.00 0.54 2.18; O -1.91 -1.16 -1.23; O 2.39 0.61 -0.64; Zn 2.35 -1.42 -0.74; Zn -0.73 -0.21 2.74; O 0.83 -2.67 -0.67; O -2.24 -0.67 1.68; O -0.04 -2.08 2.08; O -0.58 0.75 -3.05; O -2.69 1.73 -0.26; Zn -1.51 2.89 0.93", "formation_energy_eV": {"r²SCAN": 0.68, "HSE06": 0.45, "DD-PBE0": -0.14, "HISS": 0.04, "HSE06, relaxed": 0.43}}, {"hydrogen_is": "H on metal", "hydrogen": [{"nearest_O_Å": 2.716, "its_metals": "Zn at 1.64 Å (3 O), Zn at 1.79 Å (4 O)", "Bader_charge_e": -0.42}], "H's_wavenumbers_cm⁻¹": [1515, 1054, 545], "film's_change": {"furthest_move": "O by 0.87 Å", "move_over_0.5_Å": "1 O", "bonds_broken": "1 Ga–O", "bonds_made": "1 Ga–O"}, "atoms_within_3.5_Å_xyz": "H 0.00 0.00 0.00; Zn 1.63 -0.02 -0.10; Zn -0.29 -1.72 0.38; O -1.88 -1.77 -0.85; O 1.75 -2.09 -0.13; O -0.88 -1.56 2.29; O 2.50 0.31 1.62; O -2.76 0.25 1.34; O 2.60 0.97 -1.41; O 0.06 1.15 -3.02; O -0.21 1.98 2.61; Ga -3.29 -0.94 0.02; Ga 1.49 1.27 2.81", "formation_energy_eV": {"r²SCAN": 0.7, "HSE06": 0.53, "DD-PBE0": 0.01, "HISS": 0.31, "HSE06, relaxed": 0.51}}], "level_(+1/−1)_with_H⁻_alone_at_−1,_from_the_conduction_edge_eV": {"r²SCAN": 0.59, "HSE06": 0.34, "DD-PBE0": -0.23, "HISS": -0.05, "HSE06, relaxed": 0.32}, "methods_agree_on_its_sign": false, "lowest_hydroxyls_beside_two_trapped_electrons_at_charge_−1,_from_351_starts": [{"hydrogen_is": "a hydroxyl", "hydrogen": [{"nearest_O_Å": 0.976, "next_O_Å": 2.01, "between_those_O_Å": 2.96, "nearest_O's_metals": "Ga at 2.00 Å (5 O), Ga at 2.14 Å (5 O), Zn at 2.14 Å (4 O)", "Bader_charge_e": 0.6}], "trapped_electrons": {"of_the_highest_filled_level": "Ga with 3 O has 24% (and gains 0.74 e), Zn with 3 O has 22% (and gains 0.44 e)", "closest_of_those_metals": "Ga–Zn at 2.39 Å, against 3.41 in the perfect film"}, "H's_wavenumbers_cm⁻¹": [3527, 970, 862], "film's_change": {"furthest_move": "O by 3.68 Å", "move_over_0.5_Å": "3 O, 1 Zn and 1 Ga", "bonds_broken": "2 Ga–O and 2 Zn–O", "bonds_made": "2 Ga–O and 1 Zn–O"}, "atoms_within_3.5_Å_xyz": "H 0.00 0.00 0.00; O 0.45 0.73 0.47; O -0.39 -1.59 -1.17; O 1.85 0.13 -1.65; Ga 1.52 1.78 -0.84; Zn 1.55 -1.71 -1.15; Ga -0.74 2.41 1.03; Zn 1.05 0.40 2.50; O -2.27 1.45 0.69; Zn -1.25 -2.61 0.23; Ga -1.20 -0.80 -2.59; O -1.48 0.99 -2.37; O -0.77 -0.15 2.95; O 2.36 -1.93 0.61; O 0.12 3.11 -0.53; Ga -1.78 -1.61 2.33; O 0.53 2.34 2.36", "formation_energy_eV": {"r²SCAN": 0.23, "HSE06": 0.06, "DD-PBE0": -0.4, "HISS": -0.11, "HSE06, relaxed": 0.04}, "notes": ["The film doesn't go back once this form is undone, but in r²SCAN stays 2.17 eV over where it began, which could hide a gain of its own."]}, {"hydrogen_is": "a hydroxyl", "hydrogen": [{"nearest_O_Å": 0.973, "next_O_Å": 1.91, "between_those_O_Å": 2.83, "nearest_O's_metals": "Ga at 1.97 Å (4 O), Zn at 1.97 Å (3 O)", "Bader_charge_e": 0.6}], "trapped_electrons": {"of_the_highest_filled_level": "Zn with 2 O has 20% (and gains 0.56 e), Zn with 3 O has 17% (and gains 0.42 e), Zn with 3 O has 12% (and gains 0.25 e)", "closest_of_those_metals": "Zn–Zn at 2.42 Å, against 3.07 in the perfect film"}, "H's_wavenumbers_cm⁻¹": [3561, 1069, 584], "film's_change": {"furthest_move": "O by 3.18 Å", "move_over_0.5_Å": "2 O, 2 Zn and 1 Ga", "bonds_broken": "3 Zn–O", "bonds_made": "1 Ga–O"}, "atoms_within_3.5_Å_xyz": "H 0.00 0.00 0.00; O 0.60 0.08 -0.76; O -1.53 -0.65 0.95; Ga -0.30 0.80 -2.36; Zn 2.37 -0.74 -0.47; O 0.85 0.99 2.28; Ga -2.06 -1.88 -0.35; Zn -2.06 1.19 1.69; O -0.37 2.49 -1.62; Ga -0.91 -1.29 2.59; Zn 1.07 -2.85 -0.17; O 0.39 -2.44 1.81; O -0.67 -2.77 -1.20; Ga 0.76 2.72 1.54; O -1.06 2.81 1.27; O -1.79 -0.21 -2.79", "formation_energy_eV": {"r²SCAN": 0.6, "HSE06": 0.42, "DD-PBE0": 0.02, "HISS": 0.39, "HSE06, relaxed": 0.4}, "notes": ["The film doesn't go back once this form is undone, but in r²SCAN stays 1.37 eV over where it began, which could hide a gain of its own."]}, {"hydrogen_is": "a hydroxyl", "hydrogen": [{"nearest_O_Å": 0.972, "next_O_Å": 2.37, "between_those_O_Å": 3.24, "nearest_O's_metals": "Ga at 2.00 Å (3 O), Zn at 2.14 Å (4 O), Ga at 2.20 Å (5 O)", "Bader_charge_e": 0.59}], "trapped_electrons": {"of_the_highest_filled_level": "Ga with 3 O has 20% (and gains 0.61 e), Ga with 3 O has 19% (and gains 0.59 e)", "closest_of_those_metals": "Ga–Ga at 2.56 Å, against 3.21 in the perfect film"}, "H's_wavenumbers_cm⁻¹": [3643, 860, 792], "film's_change": {"furthest_move": "O by 1.81 Å", "move_over_0.5_Å": "1 O and 1 Ga", "bonds_broken": "2 Ga–O", "bonds_made": "2 Ga–O"}, "atoms_within_3.5_Å_xyz": "H 0.00 0.00 0.00; O 0.55 0.74 0.30; O -0.57 -1.54 -1.72; Ga -0.57 2.35 0.68; Zn 1.10 0.34 2.32; Ga 1.37 1.78 -1.45; Zn 1.37 -1.70 -1.57; O 1.57 0.11 -2.19; O -2.25 1.55 0.36; O -0.80 0.10 2.64; O -0.95 -2.46 1.20; O 2.13 -2.00 0.17; O -0.12 2.91 -1.15; Zn -1.23 -2.89 -0.65; Ga -1.81 -1.43 2.44; Ga -1.39 -0.75 -3.12", "formation_energy_eV": {"r²SCAN": 0.64, "HSE06": 0.42, "DD-PBE0": -0.06, "HISS": 0.22, "HSE06, relaxed": 0.4}}], "that_level_with_the_lower_of_H⁻_and_a_hydroxyl_beside_two_trapped_electrons_eV": {"r²SCAN": 0.36, "HSE06": 0.15, "DD-PBE0": -0.36, "HISS": -0.13, "HSE06, relaxed": 0.13}, "methods_agree_on_that_one's_sign": false, "notes": ["The defect was undone at 56 minima of charge +1, and the film gained under 0.05 eV at each."], "run_times": ["rough r²SCAN relaxations of a search, in our DFT code, 169 runs (168 to 169 atoms): 83 to 2,721 s each on 4 vCPUs (AMD EPYC, Intel Xeon).", "r²SCAN single points at the search's sites, with the search for lower states, in our DFT code, 4 runs (169 atoms): 86 to 104 s each on one H100.", "r²SCAN relaxation and single point, in our DFT code, 15 runs (168 to 169 atoms): 144 to 604 s each on 8 vCPUs (AMD EPYC, AMD EPYC 9755, Intel Xeon).", "single points in HSE06, DD-PBE0, HISS, with the search for lower states, in our DFT code, 21 runs (168 to 169 atoms): 39 to 73 s each on one H100.", "HSE06 relaxation and single point, in our DFT code, 10 runs (168 to 169 atoms): 22 to 37 s each on one H100.", "single points in r²SCAN, HSE06, DD-PBE0, HISS, with the search for lower states, in our DFT code (168 atoms): 120 s on one H100.", "single points in HSE06, with the search for lower states, in our DFT code (168 atoms): 36 s on one H100.", "the whole cell's rough r²SCAN force constants, by finite differences, in our DFT code, 18 runs (169 atoms): 124 to 182 s each on one H100.", "r²SCAN saddle search and single point, in our DFT code, 11 runs (169 atoms): 175 to 605 s each on 8 vCPUs (AMD EPYC, Intel Xeon).", "HSE06 saddle search and single point, in our DFT code, 11 runs (169 atoms): 25 to 40 s each on one H100.", "the molecule H₂ in each method, in our DFT code (2 atoms): 56 s on one H200.", "r²SCAN force constants by finite differences, in our DFT code, 12 runs (169 atoms): 340 to 797 s each on 8 vCPUs (AMD EPYC, AMD EPYC 9755, Intel Xeon).", "single points in HSE06, DD-PBE0, HISS, with the search for lower states, in our DFT code, 3 runs (169 atoms): 1,352 to 1,551 s each on 16 vCPUs (AMD EPYC 9755).", "HSE06 relaxation and single point, in our DFT code, 3 runs (169 atoms): 763 to 989 s each on 16 vCPUs (AMD EPYC 9755)."]}